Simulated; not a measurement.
{"formula": "Sr3HfTi2O9", "space_group": "P-3m1", "property": "surface energy and band edges", "of": {"face": "(1 0 -1 2)", "termination": "half a plane of O, with Sr3HfTi2O3 at 1.41 Å beneath it as cut"}, "method": {"name": "r²SCAN on a slab, with HSE06 for the band edges that are marked so", "program": "dft", "known_error": "In our tests on ten faces, ionisation energies were on average 0.4 eV off in HSE06 and 0.8 in r²SCAN, and up to 1.1 and 1.7 too low (MgO), and seven faces' affinities 0.3 and 0.4 eV off on average, and up to 0.9 and 1.2; the surface energy is untested."}, "notes": ["The band edges are the crystal's own, and leave out the face's states in the gap.", "The cut leaves half of one plane on each side, and a face that ends in a whole plane can have very different values.", "The cut breaks 26.9 Sr–O (2.76 to 2.88 Å), 6.0 Ti–O (1.94 to 1.97 Å) and 3.0 Hf–O (2.05 Å) bonds per nm², for the two new faces together.", "The slab is bare and stoichiometric. A learned potential (PET-OMat) chose its cut and starting positions, from which r²SCAN relaxed it, with its middle held. A reconstruction may have been missed.", "The values leave out spin–orbit coupling.", "The remaining notes are on the crystal's structure and ground state.", "The gap in r²SCAN is typically 20 to 30% too narrow, by our tests."], "caution": "Some of these results are doubtful; see the notes after them.", "structure": {"cell": {"a": 5.619, "c": 6.899}, "sites": [["Sr", "1a", 0, 0, 0], ["Sr", "2d", "1/3", "2/3", 0.3245], ["Hf", "1b", 0, 0, 0.5], ["Ti", "2d", "1/3", "2/3", 0.8375], ["O", "3e", 0.5, 0, 0], ["O", "6i", 0.171, 0.829, 0.674]], "relaxed_in": "r²SCAN", "starting_structure": "a calculated one from the Alexandria database", "slab": {"atoms": 90, "thickness_A": 16.9, "surface_cell": {"a": 5.62, "b": 11.93, "gamma": 90.0}}}, "values": {"surface_energy_J_per_m2": 1.3, "ionisation_energy_eV": 6.39, "electron_affinity_eV": 3.7, "ionisation_energy_hse06_eV": 7.08, "electron_affinity_hse06_eV": 3.29, "gap_at_face_eV": 2.57, "filled_surface_states_above_valence_top_eV": 0.12, "tensile_surface_stress_averaged_over_directions_N_per_m": 1.2, "outer_atoms_move_out_from_slab_middle_A": {"O": -0.41}}, "ground_state": {"method": "r²SCAN", "program": "dft", "energy_above_hull_meV_per_atom": 18, "magnetic_order": "none"}, "notes_on_the_results": {"notes": ["The surface stress isn't converged with thickness: a thinner slab gives 0.4 N/m."]}, "run_times": {"this_property": ["The learned potential PET-OMat, first guess at the structure, which DFT may not use (15 atoms): 10 s on 4 vCPUs (Intel Xeon).", "The learned potential PET-OMat, screening and relaxations of candidate slabs, 3 runs (at most 128 atoms): from 64 s (1 face) to 6.2 min (12 faces) on 16 vCPUs (Intel Xeon), summing to 8.7 min.", "r²SCAN relaxation in a fixed cell, 6 runs (cell with vacuum): from 21 s (45 atoms, 9 k-points, 6 steps) to 77 s (90 atoms, 6 k-points, 8 steps) on 16 vCPUs (AMD EPYC), summing to 4.7 min.", "r²SCAN single point, 9 runs (cell with vacuum): from 9 s (45 atoms, 9 k-points) to 47 s (75 atoms, 16 k-points) on 16 vCPUs (AMD EPYC), summing to 4.5 min.", "r²SCAN single point, 4 runs: from 11 s (15 atoms, 72 k-points) to 22 s (45 atoms, 6 k-points, cell with vacuum) on 4 vCPUs (AMD EPYC), summing to 66 s.", "r²SCAN single point with band energies, 3 runs (cell with vacuum): from 87 s (75 atoms, 12 k-points, bands at 22 k-points) to 2.0 min (90 atoms, 8 k-points, bands at 18 k-points) on 16 vCPUs (AMD EPYC), summing to 5.3 min.", "r²SCAN single point with band energies, 2 runs (15 atoms, bands at 1 k-point): 7 s (36 k-points) and 9 s (4×4×4 k-mesh) on 4 vCPUs (AMD EPYC).", "HSE06 single point with band energies (15 atoms, 4×4×4 k-mesh, bands at 1 k-point): 21 s on 16 vCPUs (AMD EPYC).", "HSE06 single point, 3 runs (cell with vacuum): from 82 s (45 atoms, 6 k-points) to 1.8 min (60 atoms, 6 k-points) on 16 vCPUs, summing to 4.8 min.", "Together these used 7.7 vCPU-hours.", "These runs were for 3 cuts of its faces together."]}}